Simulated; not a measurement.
{"formula": "YHfRh", "space_group": "C2/m", "property": "relaxed structure and formation energy", "method": {"name": "r²SCAN", "program": "dft", "known_error": "On alloys and other crystals with few anions or none in our tests, it missed measured formation enthalpies by 0.05 eV per atom and volumes by 1.5% on average. Its competing phases and elements may have used any of our builds. Put on one zero, their energies agreed within 0.13 meV per atom in nine of ten, but about one magnetic run in fifty ended in another state."}, "notes": ["A learned potential took the relaxation's first steps, and DFT finished it. No distortion of lower symmetry was looked for, except any that an order of spins or orbitals brings, so the crystal may be unstable against one.", "The values with spin–orbit coupling rest on a further run, with no atom moved and the spins started along c. All the others leave it out.", "The hull is built from a list of measured and predicted phases of these elements, in the same method. Most of those were relaxed by a learned potential and then loosely by DFT, which in a few left the potential's cell as it was.", "In our tests the cohesive energies of 22 transition metals missed by 0.4 eV per atom on average, and a compound carries its elements' errors in proportion.", "The states at the Fermi level are averaged over about 0.1 eV.", "The formation energy is relative to hcp Y (ferromagnetic in r²SCAN, unlike the real metal; the moments lower that metal by about 40 meV per Y atom), hcp Hf and fcc Rh."], "caution": "Some of these results are doubtful; see the notes after them.", "values": {"formation_energy_eV_per_atom": -0.625, "energy_above_hull_meV_per_atom": 49, "cohesive_energy_eV_per_atom": 5.93, "band_gap_eV": 0.0, "states_at_fermi_level_per_eV_per_atom": 0.62, "unenhanced_sommerfeld_coefficient_mJ_per_K2_per_mol_of_atoms": 1.47, "density_g_per_cm3": 9.17, "volume_Å3_per_atom": 22.35, "magnetic_order": "ferromagnetic", "kind_of_order_is_decided_in_this_method": false, "net_moment_μB_per_formula_unit": 0.37, "formation_energy_with_spin_orbit_eV_per_atom": -0.626, "band_gap_with_spin_orbit_eV": 0.0, "states_at_fermi_level_with_spin_orbit_per_eV_per_atom": 0.64, "dimensions_of_bonding": 3, "is_polar": false, "nearest_neighbours_Å": {"Hf–Rh": 2.61, "Y–Rh": 2.94}, "neighbours": {"Y": "5 Rh (2 at 2.94, 2 at 3.06 and 1 at 3.39 Å), 5 Hf (2 at 3.41, 2 at 3.42 and 1 at 3.54 Å) and 5 Y (1 at 3.64, 2 at 3.66 and 2 at 3.76 Å)", "Hf": "3 Rh (2 at 2.61 and 1 at 2.67 Å), 5 Hf (2 at 3.23, 1 at 3.42 and 2 at 3.76 Å) and 5 Y (2 at 3.41, 2 at 3.42 and 1 at 3.54 Å)", "Rh": "3 Hf (2 at 2.61 and 1 at 2.67 Å), 5 Y (2 at 2.94, 2 at 3.06 and 1 at 3.39 Å) and 1 Rh at 2.94 Å"}, "lowest_mixture_of_other_formulas": [{"formula": "Y7Rh3", "space_group": "Pnma", "share_of_atoms": 0.476, "formation_energy_eV_per_atom": -0.613, "structure_is_by_analogy": true}, {"formula": "Hf2Rh", "space_group": "I4/mmm", "share_of_atoms": 0.429, "formation_energy_eV_per_atom": -0.641, "structure_is_by_analogy": true}, {"formula": "HfRh", "space_group": "Cmcm", "share_of_atoms": 0.095, "formation_energy_eV_per_atom": -0.946, "structure_is_by_analogy": true}], "energy_above_that_mixture_meV_per_atom": 32}, "structure": {"cell": {"a": 11.536, "b": 3.761, "c": 7.565, "beta": 125.21}, "sites": [["Y", "4i", 0.0835, 0, 0.3565], ["Hf", "4i", 0.3293, 0, 0.9267], ["Rh", "4i", 0.3549, 0, 0.3008]], "relaxed_in": "r²SCAN", "before_relaxation": {"source": "a calculated one from the Open Quantum Materials Database", "space_group": "C2/m", "cell": {"a": 11.363, "b": 3.784, "c": 7.594, "beta": 124.97}, "sites": [["Y", "4i", 0.0832, 0, 0.3548], ["Hf", "4i", 0.3318, 0, 0.928], ["Rh", "4i", 0.3519, 0, 0.3016]]}}, "notes_on_the_results": {"notes": ["The crystal lies 49 meV per atom above another structure of this formula, one built by analogy with a form of TbRhSb, in space group Pnma. That structure has a formation energy of −0.674 eV per atom and 22.0 Å³ per atom, and is listed with 12 atoms in its primitive cell. On its own mesh of k-points, that structure's gap is zero in r²SCAN.", "The magnetic order is undecided, since the lowest states are too close to rank with confidence. DFT often gives a metal weak moments that the real one lacks, so this one's may not be real."]}, "run_times": {"relaxation_and_ground_state": ["The learned potential PET-MAD, first guess at the structure, which DFT may not use (6 atoms): 15 s on 4 vCPUs (AMD EPYC).", "r²SCAN single point, 7 runs (6 atoms): from 11 s (240 k-points, light settings) to 3.6 min (240 k-points, spin-polarised, light settings) on 4 vCPUs, summing to 6.4 min.", "r²SCAN single point, 5 runs (spin-polarised): from 12 s (12 atoms, 120 k-points, light settings) to 49 s (12 atoms, 144 k-points, light settings) on 16 vCPUs (AMD EPYC), summing to 2.4 min.", "r²SCAN relaxation, 2 runs (6 atoms, 288 k-points): 12 s (6 steps) and 26 s (spin-polarised, 7 steps) on 16 vCPUs.", "r²SCAN single point with band energies (6 atoms, 756 k-points, bands at 482 k-points, spin-polarised): 47 s on 16 vCPUs (AMD EPYC).", "r²SCAN single point with density of states (6 atoms, 135 k-points, 1,080-point k-mesh for the density of states, spin-polarised): 27 s on 16 vCPUs (Intel Xeon).", "r²SCAN+SOC single point with density of states (6 atoms, 135 k-points, 1,080-point k-mesh for the density of states): 50 s on 16 vCPUs (AMD EPYC).", "Together these used 1.8 vCPU-hours."]}}